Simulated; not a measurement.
{"series": "Knocking Ti, kicked with any ligands of its own, off bare TiN(100), along the normal, after a modification (N replaced by 2 O)", "what_changes": "the coverage, and with it the site", "about": "These values are gathered from the members' own records, and the series may have further members that aren't given here. A pair of members is compared in the methods that have both. The methods disagree on it if two put it in opposite orders, each by more than any stated margin, and it's otherwise too close to tell if one is within that margin. Signs are counted likewise. A percentage is null where the mean size is within the margin. Agreement between methods doesn't show that they're right.", "quantities": [{"quantity": "the least kick that takes it off, in eV", "methods_and_checks": ["Molecular dynamics in r²SCAN in VASP, on few k-points, with each threshold found to within 3%. Where surfaces are compared, each has one site, chosen for its few bonds to the host, and beside a foreign atom if any is. It needn't be the easiest site. A group's atoms all get the same velocity, and the threshold for a recoil of just one of them could be quite different. A sample was searched again in other functionals. Three thresholds in r²SCAN were checked against electron-beam damage. A threshold's largest part is the energy to free an atom, which was checked by 24 elements' cohesive energies, without zero-point or spin–orbit terms. In r²SCAN those are a mean of 0.36 eV (6%) off, and the differences between elements 0.51 eV (25%), of which 94% have the right sign. The three thresholds meet the marks that were set beforehand, and those differences miss theirs, of 20%. Neither check has a surface of this sort, so it's unchecked."], "members": [{"member": "none: Ti from atom 48, with 5 bonds to N", "r²SCAN": 9.03}, {"member": "1 in the cell, or 1.4 per nm²: TiO from atom 48, with 5 bonds to N and O", "r²SCAN": 7.31}, {"member": "2 in the cell, or 2.8 per nm²: TiO from atom 49, with 5 bonds to N and O", "r²SCAN": 6.66}, {"member": "4 in the cell, or 5.6 per nm²: Ti from atom 53, with 5 bonds to N and O", "r²SCAN": 14.4}, {"member": "6 in the cell, or 8.4 per nm²: Ti from atom 50, with 4 bonds to O", "r²SCAN": 15.1}, {"member": "8 in the cell, or 11.2 per nm²: Ti from atom 39, with 5 bonds to O", "r²SCAN": 11.3}]}, {"quantity": "the frozen removal energy, in eV", "methods_and_checks": ["In VASP, on few k-points. The energy to take the kicked atoms far away with every atom frozen, theirs and the slab's, as single points on the r²SCAN structure. The slab and the free atoms are each neutral, and each the lowest that a few starting spins led to. The other methods start from r²SCAN's electronic states, and only rVV10 has long-range dispersion. Nothing relaxes, so it's more than a desorption energy. It can't be measured."], "members": [{"member": "none: Ti from atom 48, with 5 bonds to N", "r²SCAN": 9.31, "r²SCAN+rVV10": 9.62, "PBEsol": 10.83, "RPBE": 8.89}, {"member": "1 in the cell, or 1.4 per nm²: TiO from atom 48, with 5 bonds to N and O", "r²SCAN": 7.35, "r²SCAN+rVV10": 7.67, "PBEsol": 7.84, "RPBE": 6.37}, {"member": "2 in the cell, or 2.8 per nm²: TiO from atom 49, with 5 bonds to N and O", "r²SCAN": 6.92, "r²SCAN+rVV10": 7.25, "PBEsol": 7.38, "RPBE": 5.91}, {"member": "4 in the cell, or 5.6 per nm²: Ti from atom 53, with 5 bonds to N and O", "r²SCAN": 15.33, "r²SCAN+rVV10": 15.57, "PBEsol": 16.1, "RPBE": 14.07}, {"member": "6 in the cell, or 8.4 per nm²: Ti from atom 50, with 4 bonds to O", "r²SCAN": 15.1, "r²SCAN+rVV10": 15.34, "PBEsol": 15.81, "RPBE": 13.82}, {"member": "8 in the cell, or 11.2 per nm²: Ti from atom 39, with 5 bonds to O", "r²SCAN": 13.02, "r²SCAN+rVV10": 13.28, "PBEsol": 13.95, "RPBE": 11.98}], "agreement": {"margin": 0.1, "all methods": {"on_each_member's_sign": {"agree": 6, "disagree": 0}, "on_each_pair's_order": {"agree": 15, "disagree": 0}}, "r²SCAN+rVV10 against r²SCAN": {"on_each_member's_sign": {"agree": 6, "disagree": 0}, "on_each_pair's_order": {"agree": 15, "disagree": 0}, "mean_difference": 0.283, "mean_absolute_difference_as_percent_of_the_mean_size": 2.5, "mean_absolute_difference_in_changes_between_members_as_percent_of_their_mean_size": 1.1}, "PBEsol against r²SCAN": {"on_each_member's_sign": {"agree": 6, "disagree": 0}, "on_each_pair's_order": {"agree": 15, "disagree": 0}, "mean_difference": 0.813, "mean_absolute_difference_as_percent_of_the_mean_size": 7.3, "mean_absolute_difference_in_changes_between_members_as_percent_of_their_mean_size": 9.7}, "RPBE against r²SCAN": {"on_each_member's_sign": {"agree": 6, "disagree": 0}, "on_each_pair's_order": {"agree": 15, "disagree": 0}, "mean_difference": -0.998, "mean_absolute_difference_as_percent_of_the_mean_size": 8.9, "mean_absolute_difference_in_changes_between_members_as_percent_of_their_mean_size": 7.5}}}]}